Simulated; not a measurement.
{"formula": "Sb4Se3S3", "space_group": "P2_1/m", "property": "electronic permittivity and Born charges", "method": {"name": "HSE06 perturbation theory, with the ions held, on the structure from r²SCAN+rVV10", "program": "dft", "known_error": "In our tests of HSE06 on 19 crystals without moments, the electronic permittivity was typically 2% from the measured one, and at worst 35% too low."}, "notes": ["Those differ slightly, which adds to the error of any difference between the runs, and can by itself fail a check.", "The structure's stability wasn't tested in HSE06.", "The values leave out spin–orbit coupling.", "The remaining notes are on the crystal's structure and ground state.", "Without spin–orbit coupling, a narrow gap in r²SCAN+rVV10 of a compound of Sb, Te, Hg or Tl can be too wide as well as too narrow."], "caution": "Some of these results are doubtful; see the notes after them.", "structure": {"cell": {"a": 11.366, "b": 3.913, "c": 11.876, "beta": 91}, "sites": [["Sb", "2e", 0.0246, 0.25, 0.3555], ["Sb", "2e", 0.4655, 0.25, 0.858], ["Sb", "2e", 0.6762, 0.25, 0.5312], ["Sb", "2e", 0.8296, 0.25, 0.0269], ["Se", "2e", 0.443, 0.25, 0.3698], ["Se", "2e", 0.697, 0.25, 0.2094], ["Se", "2e", 0.817, 0.25, 0.7128], ["S", "2e", 0.0586, 0.25, 0.8836], ["S", "2e", 0.1237, 0.25, 0.5415], ["S", "2e", 0.3784, 0.25, 0.0462]], "relaxed_in": "r²SCAN+rVV10", "starting_structure": "an ordered model of a disordered alloy, made by putting other elements into a structure from the Materials Project or the Crystallography Open Database and relaxing it with the learned potential PET-OMat"}, "values": {"electronic_permittivity": null, "refractive_index": null, "principal_refractive_indices": null, "birefringence": null, "reflectance_below_the_gap": null, "electronic_polarisability_Å3_per_formula_unit": null, "electronic_permittivity_tensor": null, "born_charges_e": null}, "ground_state": {"method": "r²SCAN+rVV10", "program": "dft", "energy_above_hull_meV_per_atom": 1, "magnetic_order": "none"}, "notes_on_the_results": {"notes": ["The numbers that follow are only as calculated, and are too unsure to count as results. The response to a field didn't converge with the k-points of our usual mesh, and a run on a finer one gave no result.", "Electronic permittivity ε∞, with the ions held: 13.01 along b, and from 7.80 to 11.83 in the plane of a and c, with a mean of 10.88. Well below the gap and above the vibrations, the mean gives a refractive index of 3.298, and the birefringence is 0.815.", "Born charges in e, as means over directions, with their range over an element's sites: Sb +4.30 to +4.55, Se −2.83 to −2.63, S −3.34 to −3.13.", "Where the gap without exact exchange is narrow or closed, as it is here, HSE06's electronic permittivity can be far off."]}, "run_times": {"this_property": ["HSE06 single point (20 atoms, 20 k-points): 38 s on 16 vCPUs (AMD EPYC).", "HSE06 DFPT permittivity and Born charges with their ground state (20 atoms, 20 k-points): 40 min on 32 vCPUs (AMD EPYC).", "r²SCAN DFPT permittivity and Born charges with their ground state (20 atoms, 20 k-points): 3.6 min on 16 vCPUs (AMD EPYC).", "r²SCAN DFPT permittivity and Born charges with their ground state (20 atoms, 48 k-points, 48-point k-mesh for the density and further k-points of its own for the field's response): 2.4 min on 16 vCPUs (AMD EPYC).", "HSE06 DFPT permittivity and Born charges with their ground state, unfinished (20 atoms, 81 k-points): 10 h on 32 vCPUs (AMD EPYC).", "Together these used 343 vCPU-hours."]}}